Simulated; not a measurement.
{"formula": "ScInO3", "space_group": "Pnma", "property": "band gap", "method": {"name": "HSE06, without phonons or spin–orbit coupling, but for the values that name the coupling", "program": "dft"}, "caution": "The crystal's structure or ground state is in some doubt; see the notes after the results.", "values": {"band_gap_eV": 4.45, "gap_type": "direct", "valence_top_at": "Γ", "conduction_bottom_at": "Γ", "least_direct_gap_eV": 4.45, "band_gap_with_spin_orbit_eV": 4.44}, "structure": {"cell": {"a": 5.539, "b": 8.197, "c": 5.263}, "sites": [["Sc", "4c", 0.0527, 0.25, 0.4791], ["In", "4a", 0, 0, 0], ["O", "4c", 0.4036, 0.25, 0.6642], ["O", "8d", 0.1839, 0.5872, 0.6797]], "relaxed_in": "r²SCAN", "starting_structure": "a guess, made by putting other elements into a known structure and scaling its cell"}, "ground_state": {"method": "r²SCAN", "program": "dft", "energy_above_hull_meV_per_atom": 141, "band_gap_eV": 3.58, "magnetic_order": "none"}, "notes_on_the_results": {"notes": ["The gap with spin–orbit coupling is HSE06's, less the 0.01 eV that the coupling takes from the gap in r²SCAN on this structure.", "The remaining notes are on the crystal's structure and ground state.", "Another structure of this formula, one from OQMD in space group R-3, lies 103 meV per atom below the crystal."], "on_the_method": {"known_error": "In our tests on crystals other than halides to which it gave 4 to 6 eV, HSE06 missed 14 measured band gaps by 0.4 eV on average, nearly always too narrow, and 28 edges of absorption by as much, either way."}}, "run_times": {"this_property": ["HSE06 single point with band energies (20 atoms, 24 k-points, bands at 2 k-points): 12 s on 16 vCPUs (AMD EPYC).", "r²SCAN+SOC single point with band energies (20 atoms, 36 k-points, with a search for the band edges over many further k-points): 12 s on 16 vCPUs (AMD EPYC).", "Together these used 6.4 vCPU-minutes.", "Of these, the runs added for a study of the band edges with spin–orbit coupling (methods run: r²SCAN+SOC) used 3.2 vCPU-minutes.", "A calculation may also rest on runs that weren't added for it."]}}